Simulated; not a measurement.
{"formula": "Sr2Zn4In3Ge", "space_group": "P-4m2", "property": "electric field gradients and quadrupole couplings", "method": {"name": "r²SCAN", "program": "dft", "known_error": "In our tests on 74 crystals, 83 quadrupole couplings of various elements lay typically 10% from the measured ones, and within 25% four times in five, though small ones can be far off."}, "notes": ["The gradients are for atoms at rest. Vzz is the tensor's principal value of largest size. A coupling is the size of eQVzz/h, for the isotope's tabulated quadrupole moment Q (Stone, IAEA, INDC(NDS)-0833, 2021). A site's number counts its element's sites in the structure's order.", "Spin–orbit coupling is left out, which can move the gradients at and beside In. In our tests it moved some heavy elements' by next to nothing, and Bi's in Bi₂Se₃ by over half."], "caution": "Some of these results are doubtful; see the notes after them.", "values": {"sites": {"Sr": {"Vzz_1e21_V_per_m2": 1.99, "asymmetry": 0.68, "isotope": "87Sr", "quadrupole_coupling_size_MHz": 14.6, "highest_NQR_line_MHz": 2.35}, "Zn1": {"Vzz_1e21_V_per_m2": -2.55, "asymmetry": 0.0, "isotope": "67Zn", "quadrupole_coupling_size_MHz": 7.54, "highest_NQR_line_MHz": 2.26}, "Zn2": {"Vzz_1e21_V_per_m2": -2.23, "asymmetry": 0.0, "isotope": "67Zn", "quadrupole_coupling_size_MHz": 6.57, "highest_NQR_line_MHz": 1.97}, "Zn3": {"Vzz_1e21_V_per_m2": 1.64, "asymmetry": 0.51, "isotope": "67Zn", "quadrupole_coupling_size_MHz": 4.85, "highest_NQR_line_MHz": 1.39}, "In1": {"Vzz_1e21_V_per_m2": -12.2, "asymmetry": 0.0, "Vzz_axis": "along c", "isotope": "115In", "quadrupole_coupling_size_MHz": 227, "highest_NQR_line_MHz": 37.8}, "In2": {"Vzz_1e21_V_per_m2": -1.26, "asymmetry": 0.31, "Vzz_axis": "along c (towards a neighbouring Zn)", "isotope": "115In", "quadrupole_coupling_size_MHz": 23.6, "highest_NQR_line_MHz": 3.9}, "Ge": {"Vzz_1e21_V_per_m2": -8.7, "asymmetry": 0.0, "isotope": "73Ge", "quadrupole_coupling_size_MHz": 41.2, "highest_NQR_line_MHz": 6.87}}}, "structure": {"cell": {"a": 4.519, "c": 11.327}, "sites": [["Sr", "2g", 0, 0.5, 0.2533], ["Zn", "1a", 0, 0, 0], ["Zn", "1b", 0.5, 0.5, 0], ["Zn", "2g", 0, 0.5, 0.6324], ["In", "1c", 0.5, 0.5, 0.5], ["In", "2g", 0, 0.5, 0.8666], ["Ge", "1d", 0, 0, 0.5]], "relaxed_in": "r²SCAN", "starting_structure": "a calculated one from the Alexandria database"}, "ground_state": {"method": "r²SCAN", "program": "dft", "energy_above_hull_meV_per_atom": 79, "magnetic_order": "none"}, "notes_on_the_results": {"notes": ["At In2, a coarser mesh of k-points changes the gradient by 24%.", "By Löwdin's projections, In1's p orbital along the axis of Vzz holds 1.02 electrons, and the two across it 0.73 each on average; In2's p orbital along the axis of Vzz holds 1.01 electrons, and the two across it 0.99 each on average. These counts move charge from anions to cations, so they compare only between sites with like neighbours, and to about 0.03 electron. In our tests such counts followed large changes of a gradient, but not always those of about 10%.", "At Sr, Zn1, Zn2, Zn3 and Ge, a coarser mesh of k-points may change the gradient by up to a quarter, or by 0.04 × 10²¹ V/m² where it is small."]}, "run_times": {"this_property": ["r²SCAN single point with electric field gradients (10 atoms, 1,620 k-points): 25 s on 16 vCPUs (AMD EPYC).", "r²SCAN single point with electric field gradients (10 atoms, 784 k-points): 56 s on 4 vCPUs (AMD EPYC).", "r²SCAN single point (10 atoms, 384 k-points): 47 s on 4 vCPUs (AMD EPYC).", "Together these used 14 vCPU-minutes."]}}